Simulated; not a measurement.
{"formula": "Li4GaF7", "space_group": "F-43m", "property": "relaxed structure and formation energy", "method": {"name": "r²SCAN", "program": "dft", "known_error": "On oxides and halides in our tests, it missed measured formation enthalpies by 0.07 eV per atom and volumes by 1% on average. Its competing phases and elements may have used any of our builds. Put on one zero, their energies agreed within 0.13 meV per atom in nine of ten, but about one magnetic run in fifty ended in another state."}, "notes": ["A learned potential took the relaxation's first steps, and DFT finished it. No distortion of lower symmetry was looked for, except any that an order of spins or orbitals brings, so the crystal may be unstable against one.", "The hull is built from a list of measured and predicted phases of these elements, in the same method. Most of those were relaxed by a learned potential and then loosely by DFT, which in a few left the potential's cell as it was.", "A label such as F1 counts that element's sites, in the structure's order.", "The formation energy is relative to bcc Li, α-Ga and F₂ molecules.", "Our list of phases has no other structure of this formula, so none was compared.", "The gap of a halide in r²SCAN is typically 25 to 35% too narrow, by our tests."], "structure": {"cell": {"a": 8.203}, "sites": [["Li", "16e", 0.3739, 0.3739, 0.3739], ["Ga", "4a", 0, 0, 0], ["F", "4c", 0.25, 0.25, 0.25], ["F", "24f", 0.2331, 0, 0]], "relaxed_in": "r²SCAN", "before_relaxation": {"source": "a calculated one, made by putting other elements into a structure from the Materials Project or the Crystallography Open Database and relaxing it with the learned potential PET-OMat", "space_group": "F-43m", "cell": {"a": 8.34}, "sites": [["Li", "16e", 0.3734, 0.3734, 0.3734], ["Ga", "4a", 0, 0, 0], ["F", "4c", 0.25, 0.25, 0.25], ["F", "24f", 0.2338, 0, 0]]}}, "values": {"formation_energy_eV_per_atom": -3.069, "energy_above_hull_meV_per_atom": 39, "cohesive_energy_eV_per_atom": 4.34, "band_gap_eV": 7.25, "gap_is_direct": true, "least_direct_gap_eV": 7.25, "density_g_per_cm3": 2.77, "volume_Å3_per_atom": 11.5, "magnetic_order": "none", "dimensions_of_bonding": 3, "is_polar": false, "nearest_neighbours_Å": {"Li–F": 1.76, "Ga–F": 1.91}, "neighbours": {"Li": "4 F (1 at 1.76 and 3 at 1.86 Å) [LiF₄ tetrahedron]", "Ga": "6 F at 1.91 Å [GaF₆ octahedron]", "F1": "4 Li at 1.76 Å", "F2": "2 Li at 1.86 Å and 1 Ga at 1.91 Å"}, "shortest_distances_of_other_pairs_Å": {"Li–Li": 2.87, "Li–Ga": 3.4}, "lowest_mixture_of_other_formulas": [{"formula": "Li3GaF6", "space_group": "C2/c", "share_of_atoms": 0.833, "formation_energy_eV_per_atom": -3.096, "structure_is_from": "the Materials Project"}, {"formula": "LiF", "space_group": "Fm-3m", "share_of_atoms": 0.167, "formation_energy_eV_per_atom": -3.171, "structure_is_from": "the Materials Project"}], "energy_above_that_mixture_meV_per_atom": 39}, "notes_on_the_results": {"notes": ["Through its 4 F, Li shares corners with 6 Li (Li–F–Li 103 to 109°) and 3 Ga. Through its 6 F, Ga shares corners with 12 Li.", "No moments survive from a start with parallel spins.", "The band gap is direct, at Γ."]}, "run_times": {"relaxation_and_ground_state": ["The learned potential PET-MAD, first guess at the structure, which DFT may not use (12 atoms): 17 s on 4 vCPUs (AMD EPYC).", "r²SCAN single point, 2 runs (12 atoms): 6 s (7×7×7 k-mesh) and 9 s (4×4×4 k-mesh, spin-polarised) on 4 vCPUs (Intel Xeon).", "r²SCAN relaxation (12 atoms, 4×4×4 k-mesh, 5 steps): 9 s on 4 vCPUs (Intel Xeon).", "r²SCAN single point with band energies, 2 runs (12 atoms, 4×4×4 k-mesh): 8 s (bands at 2 k-points) and 14 s (bands at 32 k-points) on 4 vCPUs (Intel Xeon).", "Together these used 4.2 vCPU-minutes."]}}